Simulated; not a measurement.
{"formula": "LiBr", "space_group": "Fm-3m", "property": "the elastic constants, and the bulk, shear and Young's moduli", "method": {"name": "small strains, starting from the crystal as relaxed in LAK", "program": "VASP 6.6.1", "run_in": "LAK", "as_run": ["VASP left the PAW compensation charge out of the functional (LNOAUGXC), except in each run's rough start in PBEsol.", "VASP strained the relaxed crystal, in LAK."], "in_general": "The cell is strained slightly along each independent direction, its atoms are relaxed, and the elastic constants are read from the stresses, in the ground state's own method and magnetic order. The moduli are Hill's means for a dense polycrystal at 0 K. They say how a perfect crystal gives at first, and nothing of when it yields or breaks. Our DFT code, VASP or ABINIT gives the forces and stresses, and our own scripts fit the constants to them. Outside our DFT code they also relax the atoms, and they correct VASP's stress for its cutoff."}, "notes": ["VASP strained the relaxed crystal, in LAK."], "values": {"bulk_modulus_in_GPa": 28, "shear_modulus_in_GPa": 17, "Young's_modulus_in_GPa": 42}, "structure": {"cell": {"a": 5.518}, "sites": [["Li", "4a", 0, 0, 0], ["Br", "4b", 0.5, 0.5, 0.5]], "relaxed_in": "LAK", "starting_structure": "a measured one from the Crystallography Open Database"}, "notes_on_the_results": {"notes": ["Elastic constants in GPa (atoms relaxed under strains of about 1%): C₁₁ = 43.4, C₁₂ = 19.8, C₄₄ = 21.6.", "A polycrystal, by Hill's mean: bulk modulus 27.7 GPa, shear modulus 17.0 GPa, Young's modulus 42.3 GPa, Poisson's ratio 0.25.", "VASP left the PAW compensation charge out of the functional (LNOAUGXC), except in each run's rough start in PBEsol. The crystal was first relaxed again with that setting, which made its volume 0.7% larger. This calculation doesn't test the error that LNOAUGXC itself brings.", "Each strained cell's stress is from a further run on its relaxed atoms, which was restarted until that stress changed by under 0.004 GPa."]}, "run_times": {"this_calculation": ["VASP, LAK single point for the elastic constants, 4 runs (2 atoms): from 63 s (5×5×5 k-mesh, light settings) to 2.3 min (432 k-points, restarted until its stress was steady) on 4 vCPUs, summing to 6.8 min.", "The learned potential PET-OMat, finite-difference Hessian to precondition DFT's relaxation for the elastic constants, 3 runs (2 atoms): 1 to 11 s each on 4 vCPUs, summing to 14 s.", "VASP, LAK relaxation for the elastic constants (2 atoms, 5×5×5 k-mesh, 3 steps): 8.1 min on 4 vCPUs (AMD EPYC).", "VASP, LAK relaxation in a fixed cell for the elastic constants, 2 runs (2 atoms, 432 k-points, 1 step): 2.3 to 3.0 min each on 4 vCPUs (AMD EPYC).", "Together these used 82 vCPU-minutes."]}}